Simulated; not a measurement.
{"formula": "V3RhN", "space_group": "Pm-3m", "property": "plasma frequency and Fermi velocity", "method": {"name": "r²SCAN", "program": "The DFT code and BoltzTraP2 26.3.1", "known_error": "In our tests on 28 metals, its plasma frequencies missed the measured ones by 13% in the median and were mostly too high, most of all in the magnets Fe and FeSn, at 1.7 and 2.6 times the measured."}, "notes": ["BoltzTraP2 interpolated the bands from 405 irreducible k-points. The sums over the Fermi surface are at 300 K, without spin–orbit coupling, averaged over magnetic domains. The plasma frequency is Drude's, unscreened. All electrons are taken to have one mean free path λ, which isn't calculated. Correlations that make electrons heavier are left out.", "These are the figures of the magnetic order that is given, and can change much with that order.", "The remaining notes are on the crystal's structure and ground state.", "r²SCAN can give a metal moments that are too large, or that the real one lacks, and can choose the wrong order."], "structure": {"cell": {"a": 3.9}, "sites": [["V", "3c", 0, 0.5, 0.5], ["Rh", "1a", 0, 0, 0], ["N", "1b", 0.5, 0.5, 0.5]], "relaxed_in": "r²SCAN", "starting_structure": "a calculated one from the Alexandria database"}, "values": {"plasma_frequency_eV": 3.83, "rms_fermi_velocity_1e5_m_per_s": 3.16, "resistivity_times_mean_free_path_1e-16_ohm_m2": 11.3}, "ground_state": {"method": "r²SCAN", "program": "dft", "energy_above_hull_meV_per_atom": 78, "magnetic_order": "antiferromagnetic"}, "notes_on_the_results": {"notes": ["On their own k-mesh, these sums have 0.67 states per eV and atom at the Fermi level."]}, "run_times": {"this_property": ["r²SCAN single point with band energies, 5 runs (10 atoms, 1,024 k-points, spin-polarised): from 17 s (bands at 72 k-points) to 32 s (bands at 320 k-points) on 16 vCPUs (AMD EPYC), summing to 2.3 min.", "BoltzTraP2, band interpolation and Boltzmann transport, 3 runs (10 atoms, 18 bands): from 7 s (72 irreducible k-points) to 8 s (175 irreducible k-points) on 4 vCPUs (AMD EPYC), summing to 22 s.", "Together these used 38 vCPU-minutes."]}}